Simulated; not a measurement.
{"formula": "ThCo2Sn2", "space_group": "P4/nmm", "property": "magnetic moments under pressure", "method": {"name": "r²SCAN, from cells of slightly less and more volume with the shape and atoms relaxed, at 0 K", "program": "dft", "known_error": "In our tests of r²SCAN on three strongly magnetic metals, the net moment's fall with pressure was within 12% of the measured one in two of them, but three times too small in YFe₂, and in 29 crystals whose d ln m/d ln V was 1 or more, another meta-GGA found no magnetic order in half, and typically differed by a factor of two in the rest."}, "notes": ["The values leave out spin–orbit coupling.", "The remaining notes are on the crystal's structure and ground state.", "r²SCAN puts the magnetic metals Cr, Fe and Co too low in energy beside many of their compounds, so one that has been made can seem unstable, most of all where that element is among its competing phases.", "r²SCAN can give a metal moments that are too large, or that the real one lacks, and can choose the wrong order."], "caution": "The crystal's structure or ground state is in some doubt; see the notes after the results.", "structure": {"origin_choice": 2, "cell": {"a": 4.42, "c": 10.199}, "sites": [["Th", "2c", 0.25, 0.25, 0.237], ["Co", "2a", 0.75, 0.25, 0], ["Co", "2c", 0.25, 0.25, 0.6311], ["Sn", "2b", 0.75, 0.25, 0.5], ["Sn", "2c", 0.25, 0.25, 0.8744]], "relaxed_in": "r²SCAN", "starting_structure": "a calculated one from the Materials Project"}, "values": {"log_moment_slope_with_log_volume": 2.14, "hydrostatic_bulk_modulus_GPa": 103}, "ground_state": {"method": "r²SCAN", "program": "dft", "energy_above_hull_meV_per_atom": 89, "magnetic_order": "antiferromagnetic"}, "notes_on_the_results": {"notes": ["With 2% less and more volume (steps of 0.02 in ln V), and the shape and atoms relaxed, in the same magnetic order, the pressure changes by +2.17 and −1.95 GPa, which is a bulk modulus of 103 GPa. Each 1% of volume changes a by 0.33% and c by 0.34%.", "The integral of the spin density's size, which is 0.66 μB per atom, changes by −4.51% when squeezed and by +4.07% when stretched, so d ln m/d ln V is 2.14.", "The remaining notes are on the crystal's structure and ground state.", "Learned potentials relaxed some other structures of this formula and put them higher, and DFT didn't calculate them, so one may still be lower.", "In its magnetic order, a distortion strains the crystal by up to 0.6% and shifts atoms by up to 0.05 Å, which is averaged out in the structure that is given."]}, "run_times": {"this_property": ["r²SCAN relaxation in a fixed cell, 7 runs (20 atoms, 216 k-points, spin-polarised): from 65 s (3 steps) to 2.2 min (4 steps) on 16 vCPUs (AMD EPYC), summing to 12 min."]}}